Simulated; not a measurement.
{"formula": "CrAgAl2", "space_group": "P4/mmm", "property": "magnetic moments under pressure", "method": {"name": "r²SCAN, from cells of slightly less and more volume with the shape and atoms relaxed, at 0 K", "program": "dft", "known_error": "In our tests of r²SCAN on three strongly magnetic metals, the net moment's fall with pressure was within 12% of the measured one in two of them, but three times too small in YFe₂, and in 29 crystals whose d ln m/d ln V was 1 or more, another meta-GGA found no magnetic order in half, and typically differed by a factor of two in the rest."}, "notes": ["The remaining notes are on the crystal's structure and ground state.", "r²SCAN puts the magnetic metals Cr, Fe and Co too low in energy beside many of their compounds, so one that has been made can seem unstable, most of all where that element is among its competing phases.", "r²SCAN can give a metal moments that are too large, or that the real one lacks, and can choose the wrong order."], "structure": {"cell": {"a": 2.929, "c": 7.034}, "sites": [["Cr", "1a", 0, 0, 0], ["Ag", "1b", 0, 0, 0.5], ["Al", "2h", 0.5, 0.5, 0.2256]], "relaxed_in": "r²SCAN", "starting_structure": "a calculated one from the Alexandria database"}, "values": {"log_moment_slope_with_log_volume": 0.79, "hydrostatic_bulk_modulus_GPa": 112}, "ground_state": {"method": "r²SCAN", "program": "dft", "energy_above_hull_meV_per_atom": 84, "magnetic_order": "antiferromagnetic"}, "notes_on_the_results": {"notes": ["With 2% less and more volume (steps of 0.02 in ln V), and the shape and atoms relaxed, in the same magnetic order, the pressure changes by +2.35 and −2.14 GPa, which is a bulk modulus of 112 GPa. Each 1% of volume changes a by 0.24% and c by 0.53%.", "The integral of the spin density's size, which is 0.75 μB per atom, changes by −1.59% when squeezed and by +1.56% when stretched, so d ln m/d ln V is 0.79."]}, "run_times": {"this_property": ["r²SCAN relaxation in a fixed cell, 7 runs (8 atoms, 864 k-points, spin-polarised): from 7 s (1 step) to 23 s (3 steps) on 16 vCPUs, summing to 1.7 min."]}}